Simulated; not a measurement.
{"formula": "CsTl2GaF6", "space_group": "R-3m", "property": "refractive index and optical absorption", "method": {"name": "r²SCAN by independent particles, moved to HSE06's gap, without excitons, local fields, phonons or spin–orbit coupling", "program": "dft", "known_error": "In our tests on 54 crystals with direct gaps over 1.2 eV, it missed the refractive index measured below the gap by 3% on average, while Abbe numbers were about a quarter too high, and absorption near the edge was often only half the measured."}, "notes": ["The onsets share the error of HSE06's gap. In our tests on ten halides of Tl or Pb, HSE06 without spin–orbit coupling missed the measured gap by 0.3 eV on average, either way.", "In our tests on five halides of Tl or Pb, HSE06's gap with the coupling was 0.4 to 1.0 eV narrower than the measured one.", "Coordinates of k are in the reciprocal axes of the conventional cell.", "The remaining notes are on the crystal's structure and ground state.", "Without spin–orbit coupling, the gap in r²SCAN of a halide of Tl or Pb is typically about 10% too narrow.", "With spin–orbit coupling a gap in r²SCAN is usually too narrow, so it needn't be nearer the real one than the gap without."], "caution": "Some of these results are doubtful; see the notes after them.", "structure": {"cell": {"a": 5.987, "c": 20.186}, "sites": [["Cs", "3a", 0, 0, 0], ["Tl", "6c", 0, 0, 0.2106], ["Ga", "3b", 0, 0, 0.5], ["F", "18h", 0.1524, 0.8476, 0.5526]], "relaxed_in": "r²SCAN", "starting_structure": "a calculated one from the Alexandria database"}, "values": {"refractive_index_at_long_wavelengths": 1.63, "electronic_permittivity": 2.67, "refractive_index_at_589_nm": 1.66, "refractive_index_at_589_nm_by_polarisation": {"across c": 1.66, "along c": 1.65}, "birefringence_at_long_wavelengths": 0.008, "birefringence_at_589_nm": 0.007, "abbe_number": 37, "onset_of_direct_absorption_at_1_per_μm_eV": 5.79, "onset_above_band_gap_eV": 0.03, "onset_of_direct_absorption_at_10_per_μm_eV": 5.92, "direct_absorption_at_589_nm_per_μm": 0, "efficiency_of_an_ideal_solar_cell_0.5_μm_thick_by_direct_absorption_percent": 0.0}, "ground_state": {"method": "r²SCAN", "program": "dft", "energy_above_hull_meV_per_atom": 13, "magnetic_order": "none"}, "notes_on_the_results": {"notes": ["Every transition is moved up by 0.71 eV, which makes the least direct gap 5.79 eV, as in HSE06. The band gap in HSE06 is 5.76 eV, and without phonons nothing is absorbed between the two.", "The transition across r²SCAN's least direct gap, at the zone-boundary point k = (0, 0.5, 1), is allowed: its Kane energy 2|p|²/m is 3.20 eV, as a mean over polarisations (3.8 across c and 2.1 along c).", "Up to 13 eV, the mean ε₂, smoothed by 0.1 eV, has 5 peaks, of which the lowest in energy and the most prominent are 3.8 at 6.8 eV, 4.3 at 8.0 eV, 2.8 at 8.7 eV and 1.5 at 10.5 eV.", "Spin–orbit coupling, which is left out, narrows the least direct gap by 0.18 eV, and may move the onsets by as much."]}, "run_times": {"this_property": ["HSE06 single point with band energies (10 atoms, 25 k-points, bands at 4 k-points): 16 s on 16 vCPUs (Intel Xeon).", "r²SCAN single point with independent-particle optics (10 atoms, 108 k-points, 86 bands, k·p interpolation between the k-points): 83 s on 4 vCPUs (Intel Xeon).", "r²SCAN single point with independent-particle optics (10 atoms, 108 k-points, 1 k-point for the optics, 24 empty bands): 10 s on 4 vCPUs (Intel Xeon).", "Together these used 10 vCPU-minutes."]}}